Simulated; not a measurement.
{"formula": "ZrSi", "space_group": "Pnma", "property": "core-level shift in X-ray photoemission", "of": {"line": "Si 2p", "reference": "silicon, in space group 227"}, "method": {"name": "r²SCAN without spin–orbit coupling, with a core electron lifted to the Fermi level on one atom in a supercell of 32 atoms, and the valence electrons relaxed (ΔSCF). Our own script subtracts the reference crystal's result", "program": "VASP 6.6.1, with our DFT code and pydefect 0.10.1 for a charged supercell's images", "known_error": "In our tests on 43 lines of metals it missed the measured shifts by 0.3 eV on average, and Pd's and Pt's in intermetallics were about 0.6 too high."}, "notes": ["The reference is counted from its valence band's top, so the shift is higher than it would be from its Fermi level, by up to its gap. The reference's hole is corrected for its periodic images, and that is subtracted with it.", "A positive shift is a higher binding energy than the reference's. The initial-state part is from the level's depth in the ground state, and the screening part is positive where the hole is screened less well than in the reference. Satellites, vibrations and surfaces are left out.", "The level's depth is from the crystal's own cell, and the screening part from two runs of the supercell with the same settings, with the hole and without. There the hole's atom is a species of its own, and the others may have softer PAW files.", "The reference was calculated at its measured structure."], "values": {"binding_energy_from_the_fermi_level_eV": 98.84, "binding_energy_shift_eV": 0.05, "initial_state_part_eV": 0.26, "screening_part_eV": -0.21, "counted_from": "the Fermi level", "reference_counted_from": "the valence band's top"}, "structure": {"cell": {"a": 7.006, "b": 3.794, "c": 5.317}, "sites": [["Zr", "4c", 0.1755, 0.25, 0.125], ["Si", "4c", 0.0428, 0.25, 0.637]], "relaxed_in": "r²SCAN", "starting_structure": "a calculated one from the Materials Project"}, "ground_state": {"method": "r²SCAN", "program": "our DFT code", "energy_above_hull_meV_per_atom": 0, "magnetic_order": "none"}, "run_times": {"this_property": ["Our DFT code, r²SCAN DFPT permittivity and Born charges with their ground state (2 atoms, 9×9×9 k-mesh, 9×9×9 k-mesh for the density and further k-points of its own for the field's response): 3 s on 4 vCPUs (AMD EPYC).", "pydefect, image-charge correction: 2 s on 4 vCPUs (AMD EPYC).", "Its runs, timed or not, include those on its reference."]}}